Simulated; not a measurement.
{"material": "amorphous Fe₅₆B₂₄Si₂₀", "nominal_atomic_percent": {"B": 24.0, "Fe": 56.0, "Si": 20.0}, "how_its_cells_were_made": "The learned potential PET-OMat-S 1.0 cooled 4 melts of about 100 atoms (starting temperature 2300 to 2400 K) at 63 to 67 K/ps, with its pressure corrected to DFT's, to 45% of their starting temperature, and then to 300 K in a few ps. VASP, in r²SCAN at one k-point, with collinear spin from a ferromagnetic start, then relaxed each glass's atoms and volume at 0 K. So fast a quench leaves more disorder than a real glass has, and the composition may really crystallise or unmix.", "cell": "Number 1 of 4. One cell's values scatter about the glass's.", "atoms_in_the_cell": {"B": 24, "Fe": 56, "Si": 20}, "structure": {"method": "A learned potential's quench, relaxed in r²SCAN by VASP.", "cubic_cell_side_angstrom": 10.089, "positions_angstrom": {"B": [[1.97, 5.26, 7.02], [8.6, 0.85, 5.72], [6.49, 2.52, 4.86], [3.66, 2.84, 3.21], [2.4, 9.61, 7.43], [7.62, 2.48, 9.28], [0.26, 8.73, 9.88], [9.99, 0.54, 4.22], [6.07, 5.13, 6.93], [10.0, 8.83, 4.39], [7.88, 5.6, 4.91], [1.35, 8.76, 1.24], [0.82, 3.75, 1.75], [4.99, 4.62, 8.32], [5.76, 0.97, 4.23], [0.55, 1.83, 8.89], [9.88, 8.79, 6.22], [2.06, 2.62, 2.53], [7.92, 2.52, 5.8], [2.98, 9.44, 4.03], [7.93, 7.85, 2.45], [4.57, 1.26, 9.47], [0.86, 7.06, 9.3], [4.65, 4.25, 3.44]], "Fe": [[4.1, 0.81, 3.02], [2.54, 1.1, 8.67], [7.93, 1.29, 3.85], [10.01, 2.03, 2.63], [4.44, 2.62, 5.15], [0.94, 4.04, 3.8], [8.12, 4.45, 6.66], [5.92, 7.58, 1.62], [1.49, 9.64, 5.47], [1.81, 2.61, 0.44], [2.11, 1.64, 4.41], [6.43, 0.81, 6.17], [6.46, 5.17, 2.56], [0.18, 5.75, 7.7], [9.93, 2.37, 5.24], [1.37, 8.0, 3.12], [9.07, 4.77, 1.86], [2.74, 6.12, 8.63], [0.72, 0.52, 0.45], [5.22, 6.64, 8.01], [6.12, 8.6, 6.57], [8.74, 1.81, 7.56], [7.7, 1.29, 1.39], [2.45, 6.79, 0.93], [4.49, 9.66, 8.23], [8.97, 7.75, 8.77], [9.33, 9.45, 2.54], [9.19, 6.6, 3.63], [3.9, 4.77, 6.52], [8.73, 7.06, 6.25], [6.54, 0.78, 8.72], [6.79, 7.09, 4.01], [6.62, 9.68, 2.74], [9.39, 2.83, 0.36], [5.09, 8.82, 4.34], [7.87, 8.88, 0.61], [6.25, 3.1, 7.11], [0.36, 9.84, 8.05], [3.12, 7.5, 4.82], [5.39, 9.8, 0.58], [4.15, 2.47, 1.16], [5.64, 3.01, 9.44], [2.96, 4.49, 2.17], [6.11, 4.59, 4.93], [1.33, 7.75, 7.28], [1.6, 0.23, 2.67], [9.79, 7.29, 1.2], [3.92, 0.27, 5.89], [3.63, 8.64, 2.12], [8.0, 9.05, 4.9], [5.47, 5.39, 0.19], [5.93, 2.65, 2.87], [8.25, 3.74, 3.92], [1.93, 3.58, 8.19], [2.33, 8.7, 9.39], [0.8, 5.07, 0.03]], "Si": [[0.89, 7.1, 5.18], [7.49, 6.07, 8.15], [3.59, 7.88, 7.03], [1.03, 5.8, 2.42], [7.2, 3.63, 0.94], [5.17, 6.62, 5.63], [1.18, 1.52, 6.87], [4.15, 2.29, 7.59], [9.89, 4.95, 5.45], [3.07, 0.42, 0.74], [9.54, 3.78, 8.41], [8.22, 9.53, 7.29], [2.79, 5.31, 4.4], [8.8, 0.6, 9.51], [4.27, 6.43, 2.82], [6.52, 8.35, 8.92], [3.34, 4.32, 9.94], [7.73, 6.37, 0.55], [4.36, 7.65, 9.91], [2.11, 3.49, 5.79]]}}, "density": {"method": "The volume that VASP's r²SCAN gave after the learned potential's quench.", "known_error": "Against 31 measured amorphous metals it was 3% high on average, and its root-mean-square error in a change was 9%.", "g_per_cm3": 6.39}}